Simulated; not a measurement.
{"formula": "Sc6Ni16Al7", "space_group": "Fm-3m", "property": "electric field gradients and quadrupole couplings", "method": {"name": "r²SCAN", "program": "our DFT code", "known_error": "In our tests on 74 crystals, 83 quadrupole couplings of various elements lay typically 10% from the measured ones, and within 25% four times in five, though small ones can be far off."}, "notes": ["The gradients are for atoms at rest. Vzz is the tensor's principal value of largest size. A coupling is the size of eQVzz/h, for the isotope's tabulated quadrupole moment Q (Stone, IAEA, INDC(NDS)-0833, 2021). A site's number counts its element's sites in the structure's order."], "caution": "Some of these results are doubtful; see the notes after them.", "structure": {"cell": {"a": 11.626}, "sites": [["Sc", "24e", 0.2838, 0, 0], ["Ni", "32f", 0.1218, 0.1218, 0.1218], ["Ni", "32f", 0.3287, 0.3287, 0.3287], ["Al", "4a", 0, 0, 0], ["Al", "24d", 0, 0.25, 0.25]], "relaxed_in": "r²SCAN", "starting_structure": "a calculated one from the Alexandria database"}, "values": {"sites": {"Sc": {"Vzz_1e21_V_per_m2": 2.76, "asymmetry": 0.0, "isotope": "45Sc", "quadrupole_coupling_size_MHz": 14.7, "highest_NQR_line_MHz": 3.14}, "Ni1": {"Vzz_1e21_V_per_m2": -1.01, "asymmetry": 0.0, "isotope": "61Ni", "quadrupole_coupling_size_MHz": 3.97, "highest_NQR_line_MHz": 1.98}, "Ni2": {"Vzz_1e21_V_per_m2": 1.47, "asymmetry": 0.0, "isotope": "61Ni", "quadrupole_coupling_size_MHz": 5.77, "highest_NQR_line_MHz": 2.88}, "Al1": {"Vzz_1e21_V_per_m2": 0.0}, "Al2": {"Vzz_1e21_V_per_m2": -1.97, "asymmetry": 0.17, "Vzz_axis": "along ⟨100⟩", "isotope": "27Al", "quadrupole_coupling_size_MHz": 6.99, "highest_NQR_line_MHz": 2.09}}}, "ground_state": {"method": "r²SCAN", "program": "our DFT code", "energy_above_hull_meV_per_atom": 0, "magnetic_order": "none"}, "notes_on_the_results": {"notes": ["By Löwdin's projections, Al2's p orbital along the axis of Vzz holds 0.94 electrons, and the two across it 0.93 each on average. These counts move charge from anions to cations, so they compare only between sites with like neighbours, and to about 0.03 electron. In our tests an imbalance of under 0.2 electron followed the gradient poorly.", "The gradient at Ni1 and Ni2 is less sure than the known error says. In our repeats of gradients over 0.3 × 10²¹ V/m² that passed our other checks, our DFT code's and VASP's sizes differed by over a quarter at 17 of 48 sites of Ni and 12 of 44 of Ir, against 4% of all others.", "At Sc, Ni1 and Ni2, a coarser mesh of k-points may change the gradient by up to a quarter, or by 0.04 × 10²¹ V/m² where it is small."]}, "run_times": {"this_property": ["Our DFT code, r²SCAN single point with electric field gradients (29 atoms, 7×7×7 k-mesh): 20 s on 16 vCPUs (Intel Xeon).", "Our DFT code, r²SCAN single point with electric field gradients (29 atoms, 5×5×5 k-mesh): 33 s on 4 vCPUs (Intel Xeon).", "Our DFT code, r²SCAN single point (29 atoms, 6×6×6 k-mesh): 79 s on 4 vCPUs (Intel Xeon).", "Together these used 13 vCPU-minutes."]}}